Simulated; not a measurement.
{"formula": "MgSi16O32", "space_group": "P2/m", "property": "surface energy and band edges", "of": {"face": "(1 0 2)", "terminations": ["2 O, with Mg at 0.98 Å beneath it as cut", "O, with 2 Si at 0.09 Å, Si2O2 at 0.23 Å, 2 O at 0.42 Å, O at 0.57 Å and 2 O at 0.80 Å beneath it as cut"]}, "method": {"name": "r²SCAN on a slab", "program": "dft"}, "notes": ["The cut isn't flat, but goes round some atoms.", "The cut breaks 4.3 Si–O (1.60 to 1.62 Å) bonds per nm², besides 3.2 Mg–O (3.55 to 4.03 Å) contacts, for the two new faces together.", "The slab's two sides differ, so its energy and stress are their means, and any pair of numbers is in the order of the terminations.", "The slab is bare and stoichiometric. A learned potential (PET-OMat) chose its cut.", "The remaining notes are on the crystal's structure and ground state.", "The gap in r²SCAN is typically 20 to 30% too narrow, by our tests."], "caution": "Some of these results are doubtful; see the notes after them.", "values": {"mean_surface_energy_J_per_m2": null, "ionisation_energy_eV": null, "electron_affinity_eV": null}, "structure": {"cell": {"a": 9.867, "b": 8.345, "c": 10.042, "beta": 90.14}, "sites": [["Mg", "1a", 0, 0, 0], ["Si", "4o", 0.1383, 0.1877, 0.6545], ["Si", "4o", 0.1558, 0.3127, 0.3689], ["Si", "4o", 0.3451, 0.3128, 0.8671], ["Si", "4o", 0.3637, 0.1878, 0.1556], ["O", "2m", 0.1714, 0, 0.6365], ["O", "2m", 0.3323, 0, 0.1365], ["O", "2n", 0.1258, 0.5, 0.344], ["O", "2n", 0.3748, 0.5, 0.8424], ["O", "4o", 0.0233, 0.2104, 0.3274], ["O", "4o", 0.1899, 0.284, 0.5245], ["O", "4o", 0.2144, 0.2575, 0.7835], ["O", "4o", 0.2833, 0.2561, 0.282], ["O", "4o", 0.3166, 0.284, 0.0237], ["O", "4o", 0.4755, 0.2105, 0.8202]], "relaxed_in": "r²SCAN", "starting_structure": "a calculated one from the Materials Project", "slab": {"atoms": 245, "thickness_A": 22.4, "surface_cell": {"a": 8.35, "b": 22.16, "gamma": 90.0}}}, "ground_state": {"method": "r²SCAN", "program": "dft", "energy_above_hull_meV_per_atom": 87, "magnetic_order": "none"}, "notes_on_the_results": {"notes": ["As cut, the slab has an electric field inside, from a polar cut or from charge that passes between its sides, and it wasn't relaxed. Another termination of this face needn't have one. Such a field tilts a slab's levels, and makes its energy depend on its thickness. So its figures are unreliable, and none is given as a value."], "on_the_method": {"known_error": "None applies, since it gives no value."}}, "run_times": {"this_property": ["The learned potential PET-OMat, first guess at the structure, which DFT may not use (49 atoms): 15 s on 4 vCPUs (AMD EPYC).", "The learned potential PET-OMat, screening and relaxations of candidate slabs, 6 runs: from 9 s (at most 128 atoms) to 21 min (at most 128 atoms, 9 faces) on 16 vCPUs (AMD EPYC), summing to 50 min.", "r²SCAN relaxation in a fixed cell, 7 runs (cell with vacuum): from 37 s (98 atoms, 4 k-points, 6 steps) to 3.6 min (147 atoms, 12 k-points, 9 steps) on 16 vCPUs (AMD EPYC), summing to 15 min.", "r²SCAN single point, 19 runs: from 11 s (49 atoms, 18 k-points) to 16 min (245 atoms, 21 k-points, cell with vacuum) on 16 vCPUs (AMD EPYC), summing to 57 min.", "r²SCAN single point with band energies, 5 runs: from 9 s (49 atoms, 12 k-points, bands at 1 k-point) to 8.8 min (147 atoms, 30 k-points, bands at 14 k-points, cell with vacuum) on 16 vCPUs (AMD EPYC), summing to 18 min.", "HSE06 single point with band energies (49 atoms, 12 k-points, bands at 4 k-points): 30 s on 32 vCPUs (AMD EPYC).", "HSE06 single point, 2 runs (98 atoms, 4 k-points, cell with vacuum): 91 s to 4.0 min each on 16 vCPUs (AMD EPYC).", "Together these used 39 vCPU-hours.", "These runs were for 5 cuts of its faces together."]}}